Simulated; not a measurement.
{"formula": "SrPtZn2Sn", "space_group": "Imm2", "property": "electric field gradients and quadrupole couplings", "method": {"name": "r²SCAN", "program": "dft", "known_error": "These runs use's own PAW data, which differ from the ground state's."}, "notes": ["The gradients are for atoms at rest. Vzz is the tensor's principal value of largest size. A coupling is the size of eQVzz/h, for the isotope's tabulated quadrupole moment Q (Stone, IAEA, INDC(NDS)-0833, 2021). A site's number counts its element's sites in the structure's order.", "Spin–orbit coupling is left out, which can move the gradients at and beside Pt and Sn. In our tests it moved some heavy elements' by next to nothing, and Bi's in Bi₂Se₃ by over half.", "We haven't compared a gradient at Pt with measurement, so the known error doesn't cover it."], "caution": "Some of these results are doubtful; see the notes after them.", "structure": {"cell": {"a": 4.411, "b": 4.473, "c": 11.07}, "sites": [["Sr", "2a", 0, 0, 0], ["Pt", "2a", 0, 0, 0.3828], ["Zn", "2a", 0, 0, 0.6083], ["Zn", "2b", 0, 0.5, 0.7605], ["Sn", "2b", 0, 0.5, 0.2507]], "relaxed_in": "r²SCAN", "starting_structure": "a calculated one from the Alexandria database"}, "values": {"sites": {"Sr": {"Vzz_1e21_V_per_m2": 4.65, "asymmetry": 0.0, "isotope": "87Sr", "quadrupole_coupling_size_MHz": 34.3, "highest_NQR_line_MHz": 5.72}, "Pt": {"Vzz_1e21_V_per_m2": 11.6, "asymmetry": 0.16, "Vzz_axis": "along a"}, "Zn1": {"Vzz_1e21_V_per_m2": 5.13, "asymmetry": 0.91, "isotope": "67Zn", "quadrupole_coupling_size_MHz": 15.1, "highest_NQR_line_MHz": 4.06}, "Zn2": {"Vzz_1e21_V_per_m2": -4.28, "asymmetry": 0.39, "isotope": "67Zn", "quadrupole_coupling_size_MHz": 12.6, "highest_NQR_line_MHz": 3.68}, "Sn": {"Vzz_1e21_V_per_m2": -8.15, "asymmetry": 0.69}}}, "ground_state": {"method": "r²SCAN", "program": "dft", "energy_above_hull_meV_per_atom": 79, "magnetic_order": "none"}, "notes_on_the_results": {"notes": ["By Löwdin's projections in the DFT code, Pt's d orbitals hold 9.24 electrons, and dxy + dx²−y² − (dxz + dyz)/2 − dz² is −0.05, with z along the axis of Vzz. These counts move charge from anions to cations, so they compare only between sites with like neighbours, and to about 0.03 electron. A positive imbalance makes Vzz more positive, but uneven p orbitals, which aren't counted, often outweigh it.", "The gradient at Pt is what is left of large parts that cancel.", "At Sr, Zn1, Zn2 and Sn, a coarser mesh of k-points may change the gradient by up to a quarter, or by 0.04 × 10²¹ V/m² where it is small.", "Where the asymmetry is near 1, Vzz's sign and axis say little."]}, "run_times": {"this_property": ["r²SCAN single point with electric field gradients (5 atoms, 3,840 k-points): 2.5 min on 4 vCPUs (Intel Xeon).", "r²SCAN single point with electric field gradients on a coarser k-mesh as a check (5 atoms, 1,600 k-points): 62 s on 4 vCPUs (Intel Xeon).", "r²SCAN single point (5 atoms, 864 k-points): 36 s on 4 vCPUs (AMD EPYC).", "Together these used 17 vCPU-minutes."]}}